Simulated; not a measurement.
{"film": "TiSi", "face": "TiSi(210)", "precursor": "Ti(N(CH3)2)4", "co_reactants": ["SiH4", "H2"], "about": "A calculated cycle of thermal atomic layer deposition (ALD), in growth on one face of the film itself, so it says nothing of nucleation on another material. Its values are calculated, and use a measurement only where they say so. The precursor and the process may never have been tried, and volatility wasn't calculated. * marks an adsorbed species, (g) a gas and (s) a solid. Formulas show which atoms are joined, and no multiple bonds.", "caveat": "In rev-vdW-DF2's tests of this slab with Cl, CO and an adatom, a finer k-mesh than the energies' moved an energy of adsorption by up to 0.005 eV (0.3%), a wider cell (where the site was the same) by 0.006 eV (0.4%), and more held layers by 0.03 eV (1.6%), where the percentages are of those energies' mean size.", "series": ["Thermal ALD on TiSi(210) with SiH4 and then H2, in which the metal's precursor changes", "Thermal ALD on TiSi(210) from Ti(N(CH3)2)4, in which the co-reactant changes", "Thermal ALD from Ti(N(CH3)2)4 and SiH4 and then H2, in which the film or its face changes"], "conditions": "Ti(N(CH3)2)4 at 10 Pa for 2 s, then SiH4 at 100 Pa for 10 s, then H2 at 100 Pa for 10 s, each followed by 5 s in vacuum.", "method": {"slab": "The slab was cut from the crystal at rev-vdW-DF2's lattice (a = 6.520, b = 3.632, c = 4.994 Å), and is 8.2 Å thick, with its lowest 56% of atoms held and Si outermost. In rev-vdW-DF2 it had the lowest surface energy of 38 endings of 9 low-index faces that aren't polar, each in its smallest cell, at chemical potentials midway between those of the film's equilibria with its two neighbouring solids.", "dft": "Plane-wave PAW DFT in our DFT code. Each adsorbed fragment and each step was calculated alone on a slab about 11 to 14 Å wide. Learned potentials proposed poses and paths, and rev-vdW-DF2 gave the structures and the adsorbates' harmonic vibrations. r²SCAN+rVV10, optB88-vdW and RPBE are single points on those. optB88-vdW is close kin to rev-vdW-DF2, so their agreement shows little. RPBE has no dispersion, and can leave a molecule unbound on those structures, which acts as a false barrier to its landing, so its kinetics means little for bulky precursors.", "network": "The steps were listed by rule: the loss of each ligand, the scissions of small fragments, chosen transfers of H and of ligands, and the ways to volatile products. A step outside that list may be faster. A metal complex or silane that any of our cycles doses is taken only in the pose in which it lands, even where a step makes it on the face. Some have a form that is lower by 0.2 to about 2 eV, so such a step can be far too slow. A larger ligand breaks down only by the one or two routes that a rough search with the learned potential PET-MAD found easiest, and takes H in one order. That choice matters: for one Ru precursor, adding other cycles' carbon fragments cut the growth 7 to 600 times, and the precursor's own deposition thousands of times.", "rates": "Harmonic transition-state theory, on the adsorbates' own modes less a saddle's lowest, with those under 50 cm⁻¹ raised to that, and ideal gases with their full entropy. There's no tunnelling, and equivalent paths count once. Diffusion and a molecule's landing in its adsorbed state are assumed to have no barrier. An atom joins or leaves a solid, with no barrier, as a bare adatom. On a flat face a lone one usually lies well above the solid, so the last ligand may leave more easily at a real step or island. A metal atom can also do so with one of the face's O, as at a kink, and in a further run with one halogen. Either can give etching, which may or may not be real. Where DFT's layers of a compound film's own elements, or of Al or Zn, gather into islands, atoms also pass straight between those and the solids, which can speed etching as well as growth, though a step's values are a lone adatom's. Other atoms first have to leave theirs.", "simulation": "Our own mean-field rate equations, with 15 sites a nm² and nothing fitted to measurements, ran from the clean face for up to 100 cycles. Residues can go on building up for thousands, so even a growth that isn't marked as still changing may later fall, or stop. By-products never return, one with a metal, Si or B but no C or H leaves no faster than its vapour pressure in that functional allows (where it isn't also a reactant, and the calculated solids and 100 Pa of O2 can make it up; RPBE's is often many powers of ten above the others', and can give false etching), and the face keeps its structure. In a cycle, residues stay on top and block the face, and a solid that their chemical potentials favour is only noted. The precursor was also run by itself, on the steps that all its cycles on this face share, and once more with its metal's carbides, nitrides, oxides and phosphides free to grow and one atomic layer of the film within reach. Any carbon of its own can also become graphite, with no barrier, in a third such run, and in no other. In those three its own O, and its N except on a nitride, are crowded as its other fragments are. No other solid has a surface of its own, so the model can miss the growth of an oxide that ends a real window. The cycles ended sooner only where they repeated exactly, or were very slow to integrate. Any others are marked as still changing if their deposit varied by over 5% plus 0.005 atoms a nm² in the last 30, unless they swing. A swing's mean can depend on the time steps. The metal and each calculated compound of the film's two elements can grow, with no barrier to nucleation or to mixing, though a bare metal atom reaches a compound only through its pure solid, and one atomic layer of the earlier film can react in each cycle, or in the whole of a reactant's run by itself. Many windows rest on that depth. Si or B that nothing takes up stays adsorbed, so its dose limits itself by assumption. Bare foreign adatoms that are under 1e-20 a site name no solid, unless the face also holds islands of them, or bare carbon chains.", "crowding": "A fragment's binding weakens as in DFT's layers of it, or of one with the same two or more atoms other than H, and steeply beyond the densest, which a small cell can make too sharp for a large ligand. Any other, and NH3, is raised by the layer's spreading pressure times its van der Waals footprint, and if it's volatile by at most its binding. Any attraction in DFT's layers is left out, unless single atoms gather into islands. A gas with a calculated vapour pressure counts as volatile above 1e-4 Pa, a sharp switch that can itself start or stop the growth. Only this cycle's own layers lend their curves, so another cycle on this face may crowd the same fragment differently. A molecule that may lie on top of the layer takes almost no room, so one that evaporates slowly can pile up past a layer. A metal complex's saddle is raised as its reactants are, and any other by the mean of its two sides. There are no hydrogen bonds between unlike species, so NH3 and H2O are hindered too much. In 5678 of our rev-vdW-DF2 calculations of a fragment or a saddle in a layer of another, made after this rule was chosen, the mean rise was 0.52 eV, and 0.80 eV by this rule, whose mean error was 0.50 eV (77% of the rises' mean size). 40% of those layers were of O, CO, Cl or F, and 75% on pure metals. A full layer can jam, since a step's products need their whole size in it, which can give a false lack of growth. Growth can be very sensitive to those sizes: making one residue 7% smaller cut one cycle's a hundredfold, and giving fragments that differ only in H their own sizes, in place of one, moved some onsets by over 200 K, in several functionals alike. The model also assumes that H crowds only H, that bare metal atoms crowd only each other, that a co-reactant's own O, N, halogen, Si, B, Al or Zn species crowd only each other (but for O beside a halide or oxide precursor), and that all the rest crowd each other. In DFT's layers those groups do crowd each other. The assumption stands in for a real layer's defects and for reactions on top of it, so the groups' amounts can add up to more than a real face holds. One further run has a single group. Where a layer was calculated in two cells, and its lone fragment binds more strongly in the wider one than in the narrower, that gain is left out, as is any smaller repulsion."}, "checks_against_measurements": ["This model missed our pass mark against published processes (70% of each outcome right, and temperatures within 50 K, better than guessing their median and 75% in order). So did an earlier version, whose cases guided its changes. It ran at its own doses, on flat faces, and is fitted to no case, but wasn't built blind to any. Growth counted, self-limited or not, at any temperature that the paper tried, unless one foreign solid stayed favoured. The figures are rev-vdW-DF2's. Its new cases are too few for a pass. Of 6 processes that grew the metal, it grew it in 3, but all of those are just old cases with one more dose. In 6 that grew an oxide or a nitride, it grew no metal, but nothing else either. For 7 precursors, its temperatures of decomposition were a mean 219 K from the published ones (42% of the absolute temperature; +162 K with its sign), or 120 K (23%; +40 K) if their carbon can become graphite, against 85 K for guessing their median. Many of the published ones are only upper bounds, and one is disputed. On the old cases, which are no test of the changes, it grew the metal in 19 of the 24 that did (RPBE in 4, and rev-vdW-DF2 in 2 if every adsorbate crowds every other), and wrongly in 3 of the 11 that didn't. It was off by 78 K (16%; +58 K) in 18 lowest reported temperatures of growth, against 47 K for guessing, and by 267 K (50%; +255 K) in 8 of decomposition, or 126 K (24%; +37 K) with graphite, against 86 K. Temperatures outside 50 to 650 °C count as those ends, and without graphite 9 of the 15 precursors didn't decompose below 650 °C. Most of the processes that grew the metal burn the ligands of Ru, Rh or Ir, and none confirms the model's growth from a chloride, or of a silicide or an aluminide.", "The model also missed our pass mark on published processes for Co, Cu, Ni, Pt, W and four nitrides, with no silicide or aluminide among them. They were listed beforehand, but the model was then changed after runs on closely related cycles, and a few weren't calculated. In rev-vdW-DF2 it grew the metal in 13 of 15 that did (7 if every adsorbate crowds every other, and 4 in RPBE), though two of those were only a Cu precursor's own decomposition. The count stayed at 13 until more of nitrogen's steps were added, which made it 14, but that came after these results had been seen, so the gain is no test. It grew the metal in just 2 of 12 more that had been set aside as poorer tests. It grew a conducting nitride in 2 of 10 that did, and only from 450 °C. Of 28 that gave an oxide, another nitride or nothing, it wrongly grew the conductor in 11 (4 with that crowding), and nothing in 14. With O₂ or O₃ as the only co-reactant, all 12 processes of Co, Cu, Ni and W really gave oxides, but it gave the metal in 7. It was off by a mean 122 K (23% of the absolute temperature; +89 K with its sign) in 11 lowest reported temperatures of growth, most of all on the nitrides, against 79 K for guessing their median. In 11 temperatures of decomposition, many only bounds and none on Cu or Ni, it was off by 264 K (51%; +264 K), or 135 K (26%; +84 K) with graphite, against 66 K. Those figures count as 650 °C the 2 that didn't grow below that, and the 7 that didn't decompose (1 with graphite).", "Against the tabulated enthalpies of 26 whole reactions of 12 precursors (halides, carbonyls and RuO₄), for each molecule of precursor, the mean absolute error was 1.57 eV (47% of the mean size) in rev-vdW-DF2, 1.59 (47%) in r²SCAN+rVV10, 1.94 (57%) in optB88-vdW and 1.76 (52%) in RPBE. Every one was too far uphill in every method, so the methods' spread doesn't show this error. VASP repeated three of them in all but RPBE, and was a further 0.05 to 0.36 eV uphill (2% to 13% of the error). In rev-vdW-DF2, 93 differences between them of over 0.3 eV (5.1 on average) were 15% off, and 95% had the right sign. So rev-vdW-DF2 missed our pass mark (0.5 eV and 15%). For 3 that burn two precursors' ligands, the mean absolute error was 5.53 eV (8.9% of the mean size) in rev-vdW-DF2, 4.46 (7.1%) in r²SCAN+rVV10, 5.67 (9.1%) in optB88-vdW and 4.88 (7.8%) in RPBE. So rev-vdW-DF2 missed our pass mark (the same).", "Against 15 barriers of small molecules on Ru, Rh, Ir and NiAl, derived from measurements (three are those of functionals that match molecular beams, one of them RPBE), the mean absolute error was 0.41 eV (46% of the mean size) in rev-vdW-DF2, 0.50 (55%) in r²SCAN+rVV10, 0.35 (39%) in optB88-vdW and 0.16 (18%) in RPBE. On average rev-vdW-DF2 put the 7 from the gas 0.56 eV (77%) too low, the 5 splittings on the surface 0.29 eV (31%) too low and the 3 recombinations 0.28 eV (22%) too high. In rev-vdW-DF2, 29 differences between them of over 0.2 eV (0.87 on average) were 58% off, and 86% had the right sign. So rev-vdW-DF2 missed our pass mark (0.2 eV and 25%, with differences under 50% off and 85% right in sign). RPBE met it. Trends between faces are barely tested. No measured case had a halogen, a precursor or a large ligand, or was on Mo or a silicide.", "Against 9 binding energies of H, O and small molecules on Ru, Rh and Ir, derived from measurements, the mean absolute error was 0.33 eV (29% of the mean size) in rev-vdW-DF2, 0.49 (43%) in r²SCAN+rVV10, 0.33 (29%) in optB88-vdW and 0.29 (25%) in RPBE. In rev-vdW-DF2, all of them were too strong. RPBE's error is mostly that of NH₃ and two alkanes, which it binds too weakly or not at all. In rev-vdW-DF2, 7 differences between them of over 0.2 eV (0.61 on average) were 25% off, and 100% had the right sign. So rev-vdW-DF2 missed our pass mark (0.2 eV and 25%, with differences under 50% off and 85% right in sign). Trends between faces are barely tested. No measured case had a halogen, a precursor or a large ligand, or was on Mo or a compound."], "this_network": {"fragments": 55, "steps": {"with a saddle": 86, "with an estimated top": 2}, "layers": 16}, "how_steps_are_given": "Each functional's list is the reaction energy and the barrier (electronic, in eV), and log10 of the rate constant per second at 200, 300 and 400 °C. All are for the bare face, and count from reactants that lie apart, so crowding changes them. A rate is the constant times each reactant's coverage, and a landing's is for one site at its dose's pressure. The bonds and the prefactor are rev-vdW-DF2's, and the prefactor goes with the electronic barrier at 300 °C. The lists of fastest steps rank only scissions, chosen transfers and desorption, and not additions or most other reverse steps, which may be faster.", "cycle": {"simulation": "rev-vdW-DF2's at 300 °C", "outcome": "self-limited growth, off the film's composition, with solid Si3N4 favoured", "its last cycle's balance for each Ti atom, to two figures, without traces but with side reactions, which an endless supply of gas can make huge": "Ti(N(CH3)2)4(g) + 2 SiH4(g) → TiSi2(s) + 2.9 CH3NCH2(g) + 0.47 C2H4(g) + 1.1 HCN(g) + 7 H2(g) + 0.15 CH4(g)", "route": "One closed route along that cycle's net flows, for one unit of TiSi2. Others run beside it, so its net reaction needn't be the balance. On balance this route takes up no H2.", "net": {"reaction": "Ti(N(CH3)2)4(g) + 2 SiH4(g) → TiSi2(s) + 4 CH3NCH2(g) + 6 H2(g)", "electronic energy, and free energy at 200, 300 and 400 °C with each gas at 1 bar, in eV": {"rev-vdW-DF2": [4.54, -0.55, -1.44, -2.35], "r²SCAN+rVV10": [5.25, 0.16, -0.73, -1.64], "optB88-vdW": [5.04, -0.04, -0.94, -1.85], "RPBE": [3.98, -1.11, -2.0, -2.91]}, "agreement": "The functionals agree on the sign at 300 °C, where they differ by up to 1.27 eV, or 99% of its mean size.", "by_other_methods": {"about": "Enthalpy at 298 K, partly from measurement. The gases and the solid's free atoms are in each method, in Gaussians, with rev-vdW-DF2's vibrations. The atoms condense by their elements' measured enthalpies of sublimation (CRC Handbook, 2000), and a compound forms from its elements in rev-vdW-DF2. It has no spin–orbit coupling, whose lowering of a heavy atom would put deposition further downhill. No rate or simulation uses it. Against the tabulated enthalpies of 12 reductions of gaseous halides and oxides by H₂, the mean absolute error was 0.46 eV (20% of the mean size) in ωB97M-V, 0.55 (23%) in ωB97M(2) and 0.35 (15%) in CCSD(T). So ωB97M-V missed our pass mark (0.5 eV and 15%). On the 26 reactions by which the slabs' methods were checked, the mean absolute error was 0.72 eV (21% of the mean size) in ωB97M-V, 0.85 (25%) in ωB97M(2) and 0.32 (9.4%) in CCSD(T). On the 3 that burn ligands, the mean absolute error was 1.68 eV (2.7% of the mean size) in ωB97M-V, 1.68 (2.7%) in ωB97M(2) and 0.32 (2.1%) in CCSD(T) (on the 1 that gave a value). No scored case had Rh or Ir.", "enthalpy_at_25_°C_eV": {"CCSD(T)": 3.7, "ωB97M-V": 3.35, "ωB97M(2)": 3.72}}}, "doses": [{"dose": "Ti(N(CH3)2)4", "sum": "Ti(N(CH3)2)4(g) + 2 Si* → TiSi2(s) + 4 CH3NCH2(g) + 2 H2(g)", "steps": [{"step": "Ti(N(CH3)2)4(g) → Ti(N(CH3)2)4*", "rev-vdW-DF2": [-1.87, 0.0, 3.7, 3.7, 3.7], "r²SCAN+rVV10": [-2.05, 0.0, 3.7, 3.7, 3.7], "optB88-vdW": [-2.05, 0.0, 3.7, 3.7, 3.7], "RPBE": [0.63, 0.63, -12.9, -11.5, -10.4]}, {"step": "Ti(N(CH3)2)4* → Ti(N(CH3)2)3* + N(CH3)2*", "rev-vdW-DF2": [-0.96, 0.0, 11.8, 11.8, 11.8], "r²SCAN+rVV10": [-0.93, 0.0, 11.7, 11.7, 11.7], "optB88-vdW": [-0.81, 0.0, 11.9, 11.9, 11.9], "RPBE": [-0.81, 0.0, 12.5, 12.4, 12.3], "bonds_at_the_saddle": "Ti–N 2.72 Å", "log10_prefactor": 11.8}, {"step": "Ti(N(CH3)2)3* → Ti(N(CH3)2)2* + N(CH3)2*", "rev-vdW-DF2": [0.4, 0.94, 4.4, 6.2, 7.4], "r²SCAN+rVV10": [0.5, 0.96, 4.3, 6.0, 7.3], "optB88-vdW": [0.51, 0.92, 4.6, 6.3, 7.5], "RPBE": [0.48, 0.66, 7.4, 8.6, 9.5], "bonds_at_the_saddle": "Ti–N 3.58 Å", "log10_prefactor": 14.5}, {"step": "Ti(N(CH3)2)2* → Ti(CH3NCH2)(N(CH3)2)* + H*", "rev-vdW-DF2": [0.11, 0.67, 7.0, 8.0, 8.8], "r²SCAN+rVV10": [0.1, 0.73, 6.3, 7.5, 8.3], "optB88-vdW": [0.11, 0.69, 6.7, 7.8, 8.6], "RPBE": [0.21, 0.76, 6.0, 7.2, 8.0], "bonds_at_the_saddle": "C–H 1.65 Å", "log10_prefactor": 13.9}, {"step": "Ti(CH3NCH2)(N(CH3)2)* → Ti(N(CH3)2)* + CH3NCH2*", "rev-vdW-DF2": [1.0, 1.34, -1.3, 1.2, 3.0], "r²SCAN+rVV10": [1.05, 1.42, -2.2, 0.4, 2.3], "optB88-vdW": [1.09, 1.32, -1.2, 1.3, 3.1], "RPBE": [1.13, 1.26, -0.5, 1.9, 3.5], "bonds_at_the_saddle": "Ti–N 3.58 Å", "log10_prefactor": 13.0}, {"step": "Ti(N(CH3)2)* → Ti(CH3NCH2)* + H*", "rev-vdW-DF2": [0.21, 0.72, 5.8, 6.9, 7.6], "r²SCAN+rVV10": [0.34, 0.87, 4.3, 5.6, 6.6], "optB88-vdW": [0.29, 0.84, 4.6, 5.8, 6.8], "RPBE": [0.39, 0.89, 4.0, 5.4, 6.4], "bonds_at_the_saddle": "C–H 1.53 Å", "log10_prefactor": 13.2}, {"step": "Ti(CH3NCH2)* → Ti* + CH3NCH2*", "rev-vdW-DF2": [0.77, 1.25, 0.2, 2.4, 4.0], "r²SCAN+rVV10": [0.71, 1.2, 0.6, 2.8, 4.4], "optB88-vdW": [0.83, 1.24, 0.2, 2.5, 4.1], "RPBE": [0.93, 1.32, -0.6, 1.8, 3.5], "bonds_at_the_saddle": "Ti–N 3.20 Å", "log10_prefactor": 13.4}, {"step": "N(CH3)2* → CH3NCH2* + H*", "times": "2", "rev-vdW-DF2": [0.1, 0.96, 4.1, 5.6, 6.7], "r²SCAN+rVV10": [0.16, 1.05, 3.1, 4.8, 6.0], "optB88-vdW": [0.2, 1.04, 3.2, 4.9, 6.1], "RPBE": [0.38, 1.08, 2.8, 4.5, 5.8], "bonds_at_the_saddle": "C–H 1.74 Å", "log10_prefactor": 14.1}, {"step": "CH3NCH2* → CH3NCH2(g)", "times": "4", "rev-vdW-DF2": [1.72, 1.72, 0.3, 3.3, 5.5], "r²SCAN+rVV10": [1.78, 1.78, -0.3, 2.9, 5.1], "optB88-vdW": [1.66, 1.66, 1.0, 3.9, 6.0], "RPBE": [0.65, 0.65, 11.7, 12.8, 13.1], "log10_prefactor": 18.5}, {"step": "2 H* → H2*", "times": "2", "rev-vdW-DF2": [0.11, 0.74, 6.3, 7.6, 8.5], "r²SCAN+rVV10": [0.14, 0.79, 5.8, 7.2, 8.2], "optB88-vdW": [0.07, 0.74, 6.3, 7.6, 8.6], "RPBE": [-0.01, 0.69, 6.8, 8.0, 8.9], "bonds_at_the_saddle": "H–H 1.36 Å", "log10_prefactor": 14.1}, {"step": "H2* → H2(g)", "times": "2", "rev-vdW-DF2": [0.38, 0.38, 11.3, 11.9, 12.2], "r²SCAN+rVV10": [0.42, 0.42, 10.9, 11.5, 12.0], "optB88-vdW": [0.36, 0.36, 11.6, 12.1, 12.4], "RPBE": [0.17, 0.17, 13.0, 13.1, 13.1], "log10_prefactor": 15.2}, {"step": "Ti* → Ti(s)", "reaction_energy_eV": {"rev-vdW-DF2": -1.12, "r²SCAN+rVV10": -0.99, "optB88-vdW": -1.12, "RPBE": -1.08}}, {"step": "1/2 Ti(s) + Si* → 1/2 TiSi2(s)", "times": "2", "reaction_energy_eV": {"rev-vdW-DF2": -1.04, "r²SCAN+rVV10": -1.15, "optB88-vdW": -0.98, "RPBE": -1.05}}]}, {"dose": "SiH4", "sum": "2 SiH4(g) → 4 H2(g) + 2 Si*", "steps": [{"step": "SiH4(g) → SiH4*", "times": "2", "rev-vdW-DF2": [-1.13, 0.0, 5.2, 5.1, 5.1], "r²SCAN+rVV10": [-1.2, 0.0, 5.2, 5.1, 5.1], "optB88-vdW": [-1.04, 0.0, 5.2, 5.1, 5.1], "RPBE": [-0.48, 0.0, 5.2, 5.1, 5.1]}, {"step": "SiH4* → SiH3* + H*", "times": "2", "rev-vdW-DF2": [-0.07, 0.27, 11.2, 11.6, 11.9], "r²SCAN+rVV10": [-0.09, 0.32, 10.7, 11.2, 11.5], "optB88-vdW": [-0.02, 0.3, 10.9, 11.4, 11.7], "RPBE": [0.03, 0.3, 11.0, 11.4, 11.7], "bonds_at_the_saddle": "Si–H 2.15 Å", "log10_prefactor": 14.0}, {"step": "SiH3* → SiH2* + H*", "times": "2", "rev-vdW-DF2": [0.07, 0.23, 11.3, 11.6, 11.9], "r²SCAN+rVV10": [0.11, 0.27, 10.8, 11.2, 11.6], "optB88-vdW": [0.09, 0.26, 10.9, 11.3, 11.6], "RPBE": [0.13, 0.25, 11.0, 11.4, 11.7], "bonds_at_the_saddle": "Si–H 1.98 Å", "log10_prefactor": 13.6}, {"step": "SiH2* → SiH* + H*", "times": "2", "rev-vdW-DF2": [0.24, 0.61, 7.6, 8.7, 9.4], "r²SCAN+rVV10": [0.31, 0.66, 7.2, 8.3, 9.1], "optB88-vdW": [0.26, 0.64, 7.3, 8.4, 9.2], "RPBE": [0.34, 0.63, 7.5, 8.6, 9.3], "bonds_at_the_saddle": "Si–H 2.12 Å", "log10_prefactor": 14.1}, {"step": "SiH* → Si* + H*", "times": "2", "rev-vdW-DF2": [-0.08, 0.28, 10.8, 11.2, 11.5], "r²SCAN+rVV10": [-0.12, 0.32, 10.4, 10.9, 11.3], "optB88-vdW": [-0.01, 0.36, 9.9, 10.5, 10.9], "RPBE": [-0.06, 0.32, 10.3, 10.8, 11.2], "bonds_at_the_saddle": "Si–H 2.03 Å", "log10_prefactor": 13.7}, {"step": "2 H* → H2*", "times": "4", "values": "as above"}, {"step": "H2* → H2(g)", "times": "4", "values": "as above"}]}]}, "competing_reactions": {"fastest_steps_of_each_reactant_and_ligand": {"Ti(N(CH3)2)4*": [{"step": "Ti(N(CH3)2)4* → Ti(N(CH3)2)3* + N(CH3)2*", "values": "as above"}, {"step": "Ti(N(CH3)2)4* → Ti(CH3NCH2)(N(CH3)2)3* + H*", "rev-vdW-DF2": [-0.03, 0.67, 7.0, 8.0, 8.7], "r²SCAN+rVV10": [0.04, 0.75, 6.2, 7.3, 8.1], "optB88-vdW": [0.19, 0.75, 6.1, 7.3, 8.1], "RPBE": [0.69, 0.77, 5.2, 6.3, 7.0], "bonds_at_the_saddle": "C–H 1.72 Å", "log10_prefactor": 13.9}, {"step": "Ti(N(CH3)2)4* + H* → Ti(N(CH3)2)3* + HN(CH3)2*", "rev-vdW-DF2": [-1.27, 0.65, 6.4, 7.6, 8.5], "r²SCAN+rVV10": [-1.31, 0.75, 5.4, 6.8, 7.8], "optB88-vdW": [-1.16, 0.73, 5.5, 6.9, 7.9], "RPBE": [-1.39, 0.51, 7.9, 8.9, 9.6], "bonds_at_the_saddle": "Ti–N 3.82 Å, N–H 1.49 Å", "log10_prefactor": 13.4}, {"step": "Ti(N(CH3)2)4* → Ti(N(CH3)2)4(g)", "rev-vdW-DF2": [1.87, 1.87, 3.0, 6.3, 8.5], "r²SCAN+rVV10": [2.05, 2.05, 1.1, 4.7, 7.2], "optB88-vdW": [2.05, 2.05, 1.1, 4.7, 7.1], "RPBE": [-0.63, 0.0, 13.0, 13.1, 13.1], "log10_prefactor": 22.7}], "SiH4*": [{"step": "SiH4* → SiH3* + H*", "values": "as above"}, {"step": "SiH4* → SiH4(g)", "rev-vdW-DF2": [1.13, 1.13, 4.7, 6.7, 8.1], "r²SCAN+rVV10": [1.2, 1.2, 4.1, 6.2, 7.6], "optB88-vdW": [1.04, 1.04, 5.8, 7.6, 8.8], "RPBE": [0.48, 0.48, 11.7, 12.5, 13.0], "log10_prefactor": 16.7}], "H2*": [{"step": "H2* → H2(g)", "values": "as above"}, {"step": "H2* → 2 H*", "rev-vdW-DF2": [-0.11, 0.64, 7.4, 8.4, 9.1], "r²SCAN+rVV10": [-0.14, 0.65, 7.3, 8.3, 9.0], "optB88-vdW": [-0.07, 0.67, 7.1, 8.1, 8.8], "RPBE": [0.01, 0.71, 6.7, 7.8, 8.6], "bonds_at_the_saddle": "H–H 1.36 Å", "log10_prefactor": 14.0}], "N(CH3)2*": [{"step": "N(CH3)2* → CH3NCH2* + H*", "values": "as above"}]}, "the_precursor_alone": {"about": "One dose and purge of the precursor on the clean face at 400 °C, in rev-vdW-DF2's simulation.", "gases_given_off_less_taken_up_per_nm2": {"H2(g)": 15, "HCN(g)": 3.8, "CH3NCH2(g)": 2.8, "Ti(N(CH3)2)4(g)": -2.1, "HN(CH3)2(g)": 0.33, "C2H2(g)": 0.026}, "left_on_each_nm2": {"C2*": 3.4, "N*": 1.5}, "one_of_its_routes": "4 TiSi(s) + Ti(N(CH3)2)4(g) → Ti5Si4(s) + 4 CH3NCH2(g) + 2 H2(g)", "steps": [{"step": "Ti(N(CH3)2)4(g) → Ti(N(CH3)2)4*", "values": "as above"}, {"step": "Ti(N(CH3)2)4* → Ti(N(CH3)2)3* + N(CH3)2*", "values": "as above"}, {"step": "Ti(N(CH3)2)3* → Ti(N(CH3)2)2* + N(CH3)2*", "values": "as above"}, {"step": "Ti(N(CH3)2)2* → Ti(CH3NCH2)(N(CH3)2)* + H*", "values": "as above"}, {"step": "Ti(CH3NCH2)(N(CH3)2)* → Ti(N(CH3)2)* + CH3NCH2*", "values": "as above"}, {"step": "Ti(N(CH3)2)* → Ti(CH3NCH2)* + H*", "values": "as above"}, {"step": "Ti(CH3NCH2)* → Ti* + CH3NCH2*", "values": "as above"}, {"step": "N(CH3)2* → CH3NCH2* + H*", "times": "2", "values": "as above"}, {"step": "CH3NCH2* → CH3NCH2(g)", "times": "4", "values": "as above"}, {"step": "2 H* → H2*", "times": "2", "values": "as above"}, {"step": "H2* → H2(g)", "times": "2", "values": "as above"}, {"step": "Ti* → Ti(s)", "values": "as above"}, {"step": "5 TiSi(s) → Ti5Si4(s) + Si*", "times": "4/5", "reaction_energy_eV": {"rev-vdW-DF2": 0.77, "r²SCAN+rVV10": 0.93, "optB88-vdW": 0.72, "RPBE": 0.78}}, {"step": "1/2 Ti(s) + Si* → 1/2 TiSi2(s)", "times": "2", "values": "as above"}, {"step": "5/6 TiSi2(s) → 1/6 Ti5Si4(s) + Si*", "times": "6/5", "reaction_energy_eV": {"rev-vdW-DF2": 0.4, "r²SCAN+rVV10": 0.43, "optB88-vdW": 0.32, "RPBE": 0.41}}]}, "by_thermodynamics": {"about": "Each reactant's most favourable overall reaction by itself or with the film, whatever its rate, among the calculated solids and this network's gases, by rev-vdW-DF2's free energy at 300 °C.", "Ti(N(CH3)2)4": {"reaction": "22 TiSi(s) + Ti(N(CH3)2)4(g) → 11 TiSi2(s) + 8 TiC(s) + 4 TiN(s) + 12 H2(g)", "electronic energy, and free energy at 200, 300 and 400 °C with each gas at 1 bar, in eV": {"rev-vdW-DF2": [-8.99, -17.62, -18.85, -20.09], "r²SCAN+rVV10": [-8.14, -16.77, -17.99, -19.24], "optB88-vdW": [-8.76, -17.4, -18.62, -19.86], "RPBE": [-3.68, -12.32, -13.54, -14.78]}, "agreement": "The functionals agree on the sign at 300 °C, where they differ by up to 5.31 eV, or 31% of its mean size."}, "SiH4": {"reaction": "TiSi(s) + SiH4(g) → TiSi2(s) + 2 H2(g)", "electronic energy, and free energy at 200, 300 and 400 °C with each gas at 1 bar, in eV": {"rev-vdW-DF2": [-0.32, -0.86, -0.96, -1.06], "r²SCAN+rVV10": [-0.2, -0.74, -0.84, -0.94], "optB88-vdW": [-0.1, -0.64, -0.74, -0.84], "RPBE": [-0.08, -0.61, -0.71, -0.82]}, "agreement": "The functionals agree on the sign at 300 °C, where they differ by up to 0.25 eV, or 31% of its mean size."}, "H2": "none"}, "decomposition_in_the_gas": {"method": "Single points in Gaussian bases in our DFT code, on PBE0-D3(BJ) structures, for the single steps that a search with the learned potential OrbMol-v2 found likeliest. Saddles have transition-state theory's rates, and bonds that break without one a ceiling, from rejoining at every collision. The rates are for 10 Pa of the vapour in 100 Pa of N2, and are forward ones alone, so less is lost where the products rejoin. Surfaces, chains and routes of several steps aren't counted, and can be far faster. Against 5 measured rates of silanes' and aluminium alkyls' eliminations at high pressure, the rates were off by a mean factor of 18.1 in ωB97M-V, 19.8 in PBE0-D3(BJ) and 86.0 in r²SCAN-D4. As free-energy barriers, in ωB97M-V, 8 differences between them of over 0.2 eV (0.68 on average) were 29% off, and 100% had the right sign. So ωB97M-V missed our pass mark (tenfold, with differences under 50% off and 85% right in sign). No transition metal's rate was checked, nor the slowing at low pressure. These rates aren't in the simulation.", "Ti(N(CH3)2)4": {"fastest_at_400_°C": "Ti(N(CH3)2)4 → Ti(CH3NCH2)(N(CH3)2)2 + HN(CH3)2", "log10 of the calculated channels' forward rate per second at 200, 300 and 400 °C": {"ωB97M-V": [-4.0, -1.0, 1.2], "PBE0-D3(BJ)": [-3.4, 0.4, 2.3], "r²SCAN-D4": [-4.3, -0.2, 2.1], "ωB97M(2)": [-3.9, -0.7, 1.4], "CCSD(T)": [-4.5, -0.7, 1.4]}}, "SiH4": {"fastest_at_400_°C": "SiH4 → SiH2 + H2", "doubts": ["This molecule is one of the check's. At 837 °C and high pressure, ωB97M-V's rate for single molecules is 7.4 times too slow."], "log10 of the calculated channels' forward rate per second at 200, 300 and 400 °C": {"ωB97M-V": [-13.9, -9.4, -6.3], "PBE0-D3(BJ)": [-14.8, -10.2, -6.9], "r²SCAN-D4": [-15.2, -10.5, -7.2], "ωB97M(2)": [-14.9, -10.2, -7.0], "CCSD(T)": [-14.4, -9.8, -6.7]}}, "H2": {"fastest_at_400_°C": "H2 → 2 H", "log10 of a ceiling on the calculated channels' forward rate per second at 200, 300 and 400 °C": {"ωB97M-V": [-39.8, -31.6, -25.8], "PBE0-D3(BJ)": [-38.0, -30.1, -24.5], "r²SCAN-D4": [-39.4, -31.3, -25.6], "ωB97M(2)": [-39.8, -31.6, -25.8], "CCSD(T)": [-40.2, -31.9, -26.1]}}}}, "simulated_growth": {"about": "Simulated every 25 °C. Growth is the metal's atoms a nm² in the last cycle, and counts from 0.15. It's unlimited, as in chemical vapour deposition, if it's over 30 or if a dose of the precursor by itself still deposits over a quarter as much after 200 to 1,900 s of it, on the shared steps, which lack any traps or routes that this cycle's add. That deposit may then still be changing, by tenfold or more. What one reactant deposits otherwise is named at about that share, and etching is a net loss of the metal. Such rates assume an endless supply of gas. Self-limited growth needn't be saturated, since the cycle may clear the residues that stop a reactant by itself. A window is where growth is self-limited, the metal's share of the deposit is within 9 at.% of the film's, the precursor doesn't go on depositing with its residues, and no foreign solid is named. One is named only if it's favoured at the end of every dose (in unlimited growth, of the precursor's), among the elements and the incomplete set of compounds, nearly all binary, that were calculated. The face also has to hold over one atom a nm² of each of its foreign elements, even if only in whole ligands, so a solid may be favoured within a window too. Of several, the one that gains most for each of its atoms is named, though another may be more stable. All four functionals put every checked deposition from a halide, a carbonyl or RuO4 too far uphill, by about half of its enthalpy's mean size, so a lack of growth, or etching, may be false even where they agree.", "doubt": "Any metal from the precursor by itself grows at this compound face's rates, though it would soon cover the face, so such growth may be false. The precursor's carbon has no sink in the model's main runs, so any that stays shuts the face, and limits the growth by assumption. A lack of deposition by the precursor alone, or a window's upper end, is therefore no sign that it's stable. In the other limit, if its carbon can also become graphite with no barrier, which may be too easy, the precursor alone first goes on depositing at 200 °C in rev-vdW-DF2. Only bare C atoms and chains become graphite, so any other fragments can jam the face, and delay that by over 100 K. Near or below the simulated amounts of N*, DFT's layers rebuild the face or react, so their saturation is unsure, and a real face may go on reacting.", "rev-vdW-DF2": {"outcomes": {"50 to 75 °C": "no growth of TiSi, with solid SiC favoured", "100 to 150 °C": "no growth of TiSi, with solid Si3N4 favoured", "175 °C": "no growth of TiSi, with solid SiC favoured", "200 °C": "self-limited growth, off the film's composition, with solid SiC favoured", "225 to 425 °C": "self-limited growth, off the film's composition, with solid Si3N4 favoured", "450 to 500 °C": "self-limited growth, off the film's composition, with solid Si3N4 favoured; the precursor by itself deposits more if its residues can form TiC", "525 to 650 °C": "self-limited growth, off the film's composition"}, "°C": [100, 150, 200, 250, 300, 350, 400], "Ti in a cycle": [0, 0.0058, 1.5, 1.9, 2.4, 1.4], "Si in a cycle": [0, 0.012, 0.89, 3.0, 3.8, 4.8, 2.7], "Ti from the precursor alone, with no sink for its carbon": [0, 0, 0.007, 0.0095, 0, 0.0059, 0.014], "the same if its residues can form solids": [0, 0, 0.013, 0.022, 0.35, 0.08, 0.15], "Ti from the precursor alone, if its residues can form solids, and its carbon graphite, with no barrier": [0, 0, 0.2, 2.7, 17, 150, 150], "still_changing_in_the_last_cycle": "225 to 325 °C", "C left in broken ligands by its first dose": [2.9, 4.4, 4.5, 5.8, 7.8, 7.8, 6.7], "at_175_°C_where_the_cycles_give_no_growth": {"left_on_each_nm2": {"Si*": 15, "Ti(CH3NCH2)(N(CH3)2)*": 2.0, "N*": 0.51, "NH*": 0.064}, "most_limiting_step": "Ti(CH3NCH2)* → Ti* + CH3NCH2*, in the dose and purge of SiH4. Its barrier on the bare face is 1.25 eV. Made ten times faster both ways, it raises the growth a few cycles later from 0.06 to 0.13, the most of 21 tried that pile up no residue. Over the last 20 of 200 more cycles the mean growth is 0.12 with that haste, and 0.059 without. It makes a bare adatom, which real growth may not need."}}, "r²SCAN+rVV10": {"outcomes": {"50 to 75 °C": "no growth of TiSi, with solid SiC favoured", "100 to 200 °C": "no growth of TiSi, with solid Si3N4 favoured", "225 to 325 °C": "self-limited growth, off the film's composition, with solid Si3N4 favoured", "350 to 550 °C": "self-limited growth, off the film's composition, with solid Si3N4 favoured; the precursor by itself deposits more if its residues can form TiC", "575 to 650 °C": "self-limited growth, off the film's composition; the precursor by itself deposits more if its residues can form TiC"}, "°C": [100, 150, 200, 250, 300, 350, 400], "Ti in a cycle": [0, 0, 0.083, 0.93, 1.5, 1.2, 1.7], "Si in a cycle": [0, 0, 0.17, 1.9, 3.1, 2.3, 3.5], "Ti from the precursor alone, with no sink for its carbon": [0, 0, 0.02, 0.0084, 0.015, 0.042, 0.06], "the same if its residues can form solids": [0, 0, 0.02, 0.013, 0.048, 1.5, 3.6], "Ti from the precursor alone, if its residues can form solids, and its carbon graphite, with no barrier": [0, 0, 0.02, 0.84, 4.7, 35, 230], "still_changing_in_the_last_cycle": "275 to 375 °C", "C left in broken ligands by its first dose": [0.51, 3.3, 4.5, 5.0, 6.1, 7.7, 7.5], "at_200_°C_where_the_cycles_give_no_growth": {"left_on_each_nm2": {"Si*": 15, "Ti(CH3NCH2)(N(CH3)2)*": 1.9, "N*": 0.71, "NH*": 0.11}, "most_limiting_step": "Ti(CH3NCH2)* → Ti* + CH3NCH2*, in the dose and purge of SiH4. Its barrier on the bare face is 1.20 eV. Made ten times faster both ways, it raises the growth a few cycles later from 0.083 to 0.14, the most of 24 tried that pile up no residue. Over the last 20 of 200 more cycles the mean growth is 0.15 with that haste, and 0.084 without. It makes a bare adatom, which real growth may not need."}}, "optB88-vdW": {"outcomes": {"50 to 175 °C": "no growth of TiSi, with solid SiC favoured", "200 °C": "self-limited growth, off the film's composition, with solid C favoured", "225 to 275 °C": "self-limited growth, off the film's composition, with solid Si3N4 favoured", "300 to 350 °C": "self-limited growth, off the film's composition, with solid Si3N4 favoured; the precursor by itself deposits more if its residues can form TiC", "375 °C": "unlimited growth, off the film's composition, with solid TiN favoured; the precursor by itself deposits more if its residues can form TiC", "400 °C": "unlimited growth, off the film's composition, with solid C favoured; the precursor by itself deposits more if its residues can form TiC", "425 to 650 °C": "unlimited growth, off the film's composition, with solid C favoured; a dose converts or removes nearly all of the main solid within reach, so the amounts may depend on that assumed depth; the precursor by itself deposits more if its residues can form TiC"}, "°C": [100, 150, 200, 250, 300, 350, 400], "Ti in a cycle": [0, 0, 0.21, 0.62, 1.6, 0.82, 2.7], "Si in a cycle": [0, 0.0063, 0.41, 1.2, 3.3, 1.6, 5.3], "Ti from the precursor alone, with no sink for its carbon": [0, 0, 0.039, 0.082, 0.092, 0.16, 1.2], "the same if its residues can form solids": [0, 0, 0.043, 0.071, 8.4, 55, 38], "Ti from the precursor alone, if its residues can form solids, and its carbon graphite, with no barrier": [0, 0, 0.075, 2.4, 15, 120, 770], "still_changing_in_the_last_cycle": "225 to 400 °C", "C left in broken ligands by its first dose": [1.7, 4.6, 4.5, 5.5, 6.2, 7.5, 7.4], "at_175_°C_where_the_cycles_give_no_growth": {"left_on_each_nm2": {"Si*": 14, "Ti(CH3NCH2)(N(CH3)2)*": 2.0, "N*": 0.31, "CH3N*": 0.16}, "most_limiting_step": "Ti(CH3NCH2)* → Ti* + CH3NCH2*, in the dose and purge of SiH4. Its barrier on the bare face is 1.24 eV. Made ten times faster both ways, it raises the growth a few cycles later from 0.03 to 0.063, the most of 27 tried that pile up no residue. Over the last 20 of 200 more cycles the mean growth is 0.059 with that haste, and 0.029 without. It makes a bare adatom, which real growth may not need."}}, "RPBE": {"outcomes": {"50 to 650 °C": "no growth of TiSi"}, "°C": [100, 150, 200, 250, 300, 350, 400], "Ti in a cycle": [0, 0, 0, 0, 0, 0, 0], "Si in a cycle": [0, 0, 0, 0, 0, 0, 0], "Ti from the precursor alone, with no sink for its carbon": [0, 0, 0, 0, 0, 0, 0], "Ti from the precursor alone, if its residues can form solids, and its carbon graphite, with no barrier": [0, 0, 0, 0, 0, 0, 0], "C left in broken ligands by its first dose": [0, 0, 0, 0, 0, 0, 0], "at_400_°C_where_the_cycles_give_no_growth": {"left_on_each_nm2": {"Si*": 14}}}, "rev-vdW-DF2, if every adsorbate crowds every other": {"50 to 150 °C": "no growth of TiSi, with solid SiC favoured", "175 to 200 °C": "no growth of TiSi, with solid Si3N4 favoured", "225 °C": "no growth of TiSi; the precursor by itself deposits more if its residues can form TiC", "250 to 275 °C": "no growth of TiSi, with solid Si3N4 favoured", "300 °C": "no growth of TiSi, with solid Si3N4 favoured; the precursor by itself deposits more if its residues can form TiC", "325 °C": "no growth of TiSi; the precursor by itself deposits more if its residues can form TiC", "350 °C": "no growth of TiSi, with solid Si3N4 favoured; the precursor by itself deposits more if its residues can form TiC", "375 to 550 °C": "no growth of TiSi; the precursor by itself deposits more if its residues can form TiC", "575 to 650 °C": "no growth of TiSi"}}, "one_simulated_cycle": {"about": "Cycle 100 of rev-vdW-DF2's simulation at 300 °C, on each nm². Only the largest amounts are given.", "doses": [{"dose": "Ti(N(CH3)2)4", "gases_given_off_less_taken_up": {"H2(g)": 8.1, "CH3NCH2(g)": 5.4, "HCN(g)": 2.1, "Ti(N(CH3)2)4(g)": -1.9, "HN(CH3)2(g)": 0.0094}, "left_after_its_purge": {"Si*": 12, "N*": 8.7, "C2*": 1.2}, "change_in_solids": {"TiSi2(s)": 1.2, "TiSi(s)": 0.59, "Ti5Si4(s)": 0.022}}, {"dose": "SiH4", "gases_given_off_less_taken_up": {"H2(g)": 7.6, "SiH4(g)": -3.8, "C2H4(g)": 0.0054}, "left_after_its_purge": {"Si*": 15, "N*": 8.7, "C2*": 1.2}, "change_in_solids": {"TiSi2(s)": 0.7, "TiSi(s)": -0.59, "Ti5Si4(s)": -0.022}}, {"dose": "H2", "gases_given_off_less_taken_up": {"H2(g)": -2.4, "C2H4(g)": 0.89, "CH4(g)": 0.28, "C2H2(g)": 0.042, "HCN(g)": 0.015}, "left_after_its_purge": {"Si*": 15, "N*": 8.7, "C2*": 0.096}, "change_in_solids": {}}], "atoms_still_piling_up_in_each_cycle": {"N": 0.032}}, "simulated_window_up_to_400_°C": {"rev-vdW-DF2": "none", "r²SCAN+rVV10": "none", "optB88-vdW": "none", "RPBE": "none", "agreement": "No functional has one.", "rev-vdW-DF2, if every adsorbate crowds every other": "none", "self-limited growth, without the window's other conditions": {"rev-vdW-DF2": "200 to 400 °C", "r²SCAN+rVV10": "225 to 400 °C", "optB88-vdW": "200 to 350 °C", "RPBE": "none"}}}